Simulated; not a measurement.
{"material": "amorphous Mg₀.₆Sc₀.₄O₁.₂ on monolayer MoTe₂", "family": "amorphous insulators on monolayer channels", "design": {"channel": "MoTe2", "host": "Mg", "guest": "Sc", "share": 0.4, "nitrogen": 0}, "what": "one periodic stack of amorphous Mg₀.₆Sc₀.₄O₁.₂ and monolayer MoTe₂, with two interfaces", "formula": "Mg45Mo12Sc30H8O94Te24", "method": "A stack is periodic, with one perfect trigonal prismatic sheet of 12 formula units between the two faces of a film of the insulator. The film was melted and quenched alone by the learned potential PET-MAD, with every mass set to 25 u, and four hydrogens on each face, which extra anions balance (two H₂O in an oxide). Restraints kept it within 21 Å, the anions apart, and each hydrogen on an anion near its face. That potential, with D3's dispersion, laid the sheet on the film and set the stack's height. Then r²SCAN+rVV10 relaxed its atoms for up to about eight steps at Γ, and r²SCAN at one other k-point lined up the sheet and the film's middle by the potentials at their atoms. The insulator's edges are medians over 6 cells of the glass alone, which PET-MAD quenched and r²SCAN relaxed. They are from PBE0 with 1/ε∞ of exact exchange, in one snapshot of PET-MAD's zero-point and 300 K vibrations. The sheet is cut from the 2H crystal, as r²SCAN+rVV10 relaxes that. Its edges are the free sheet's in HSE06, each moved as spin–orbit coupling moves r²SCAN's. The code is our DFT code, but for the crystal, the spin–orbit shifts and the glass's ε∞, which are VASP's.", "check_against_measurements": {"summary": "This method failed its check, against 20 barriers for holes by photoemission on MoS₂ and WS₂ of one or more layers. A change of insulator was 1.31 eV off (root mean square), where 0.5 was allowed and predicting no change gives 1.28. The values were 1.0 eV off, and the worst, one each of TiO₂ and ZnO, 2.5 eV. Three changes of channel on silica were 0.95 eV off, against 0.57. Six conduction edges by internal photoemission were from 0.4 eV too low to 1.4 eV too high. These figures are from before hydrogen was tethered to the anions in the melt. The channel's gap, which the barrier for electrons subtracts, is unchecked, as are the density, the permittivity and the bonds.", "properties": {}}, "caveats": ["The barriers rest on the dipoles of the film's faces, which the potential and the assumed amount of hydrogen set, and the standard errors leave that out. The potential feels no long-range field, and nothing keeps a film unpolarised. So a stack's barriers are for the film's middle, between faces whose own can differ by 2 eV. An insulator that is grown on a sheet may meet it quite differently, and its screening of the sheet's gap isn't included.", "A stack has a gap if r²SCAN gives it over 0.3 eV at its one k-point. The others are averaged in, and the mean is unsound if they are the majority.", "By our own rule, a cell is partly crystallised if its cations' strongest Bragg peak is over half a perfect crystal's. Glassy ones have 0.15 to 0.4 of it, and some lie between.", "The hybrid's gaps of these glasses can miss those of real films by about 2 eV either way. Silica's is 9.9 eV against a measured 8.9 (Afanas'ev and Stesmans, 2000).", "The quick quench leaves defects in some films, such as molecules of water, or silicon with under four anions."], "this_stack": {"electron_barrier_ev": 2.62, "hole_barrier_ev": 1.878, "r2scan_gap_at_one_k_point_ev": 1.434}, "mean_of_all_stacks": {"electron_barrier_ev": 2.677, "hole_barrier_ev": 1.82, "percent_with_a_gap": 100.0}, "partly_crystallised": false, "strongest_bragg_peak_of_the_cations": 0.188, "closest_pair_across_without_hydrogen": {"atoms": "Te–O", "angstrom": 2.77}, "hydrogens_on_no_anion": 0, "oxygens_with_two_or_more_hydrogens": 0, "quench_ps": 15.0, "structure_from_learned_potential": {"lattice_angstrom": [[12.271, 0.0, 0.0], [-6.135, 10.627, 0.0], [0.0, 0.0, 25.121]], "sites_fractional": [["Mo", 0.1595, 0.6745, 0.0643], ["Te", 0.8275, 0.34, 0.9929], ["Te", 0.8235, 0.3404, 0.1357], ["Mo", 0.3235, 0.0062, 0.0642], ["Te", 0.9936, 0.6736, 0.9918], ["Te", 0.9912, 0.6741, 0.1353], ["Mo", 0.1599, 0.1747, 0.0641], ["Te", 0.8258, 0.8408, 0.9919], ["Te", 0.8237, 0.8401, 0.1316], ["Mo", 0.3285, 0.5077, 0.0632], ["Te", 0.9933, 0.18, 0.9946], ["Te", 0.9903, 0.1722, 0.1346], ["Mo", 0.4938, 0.8418, 0.0633], ["Te", 0.1591, 0.5073, 0.993], ["Te", 0.165, 0.5094, 0.1353], ["Mo", 0.4927, 0.3413, 0.0631], ["Te", 0.1591, 0.0075, 0.9923], ["Te", 0.1566, 0.0061, 0.1357], ["Mo", 0.6572, 0.6718, 0.0615], ["Te", 0.3257, 0.3401, 0.9913], ["Te", 0.327, 0.3407, 0.1352], ["Mo", 0.8235, 0.0084, 0.0629], ["Te", 0.4916, 0.6742, 0.9909], ["Te", 0.4952, 0.6752, 0.1347], ["Mo", 0.6596, 0.1734, 0.0632], ["Te", 0.3252, 0.8404, 0.9926], ["Te", 0.3268, 0.8411, 0.1357], ["Mo", 0.8263, 0.5077, 0.0636], ["Te", 0.4909, 0.172, 0.9925], ["Te", 0.4921, 0.1736, 0.1338], ["Mo", 0.9929, 0.8404, 0.0633], ["Te", 0.6605, 0.5058, 0.9908], ["Te", 0.659, 0.5079, 0.1344], ["Mo", 0.9937, 0.3442, 0.0659], ["Te", 0.6586, 0.0079, 0.9904], ["Te", 0.6591, 0.008, 0.1353], ["Sc", 0.7999, 0.8797, 0.6659], ["Mg", 0.2493, 0.2832, 0.474], ["O", 0.9218, 0.6048, 0.4224], ["O", 0.3243, 0.9123, 0.5291], ["O", 0.3239, 0.6166, 0.5196], ["O", 0.8178, 0.868, 0.8365], ["Sc", 0.056, 0.2839, 0.4079], ["Mg", 0.4724, 0.2447, 0.4376], ["Mg", 0.7194, 0.4227, 0.5116], ["Sc", 0.0751, 0.3321, 0.7706], ["Mg", 0.1574, 0.6613, 0.2799], ["Sc", 0.2943, 0.8844, 0.6067], ["Sc", 0.9557, 0.2391, 0.6453], ["O", 0.0957, 0.0214, 0.7918], ["Mg", 0.2784, 0.0753, 0.6873], ["O", 0.9344, 0.0735, 0.3167], ["O", 0.593, 0.1457, 0.5669], ["O", 0.6514, 0.8377, 0.6169], ["O", 0.0535, 0.0704, 0.417], ["Sc", 0.0063, 0.5734, 0.6014], ["O", 0.7559, 0.894, 0.3738], ["Sc", 0.0678, 0.1203, 0.2607], ["O", 0.0577, 0.4609, 0.8192], ["O", 0.9378, 0.1611, 0.7944], ["Mg", 0.0464, 0.0747, 0.7235], ["Sc", 0.8064, 0.3768, 0.6984], ["O", 0.095, 0.2935, 0.4913], ["O", 0.84, 0.5381, 0.2867], ["O", 0.9219, 0.3019, 0.7157], ["Mg", 0.3844, 0.6017, 0.761], ["O", 0.6209, 0.4107, 0.4509], ["Mg", 0.58, 0.0608, 0.8279], ["O", 0.3923, 0.8002, 0.6164], ["Sc", 0.2302, 0.1393, 0.3824], ["O", 0.476, 0.8005, 0.3677], ["O", 0.1269, 0.4835, 0.4229], ["Mg", 0.9352, 0.9511, 0.3692], ["O", 0.8692, 0.5648, 0.6584], ["O", 0.6042, 0.6195, 0.5638], ["O", 0.4211, 0.2704, 0.3675], ["Mg", 0.2994, 0.8354, 0.7574], ["Sc", 0.4894, 0.9599, 0.4024], ["Mg", 0.3136, 0.6194, 0.5988], ["Sc", 0.6558, 0.7953, 0.7963], ["Mg", 0.4099, 0.2714, 0.2911], ["Mg", 0.4851, 0.2552, 0.8707], ["O", 0.1675, 0.2509, 0.7248], ["O", 0.0968, 0.6084, 0.5253], ["O", 0.0826, 0.843, 0.4671], ["O", 0.0976, 0.0544, 0.5509], ["O", 0.1018, 0.7867, 0.6194], ["O", 0.3936, 0.53, 0.6311], ["O", 0.4264, 0.4451, 0.7452], ["O", 0.589, 0.7332, 0.2957], ["Mg", 0.9797, 0.3328, 0.2689], ["Mg", 0.7438, 0.3525, 0.3003], ["Mg", 0.1978, 0.6129, 0.7022], ["Sc", 0.5314, 0.8633, 0.6734], ["O", 0.1163, 0.6477, 0.3548], ["O", 0.6323, 0.7589, 0.4668], ["Sc", 0.75, 0.9627, 0.4486], ["O", 0.715, 0.6502, 0.7875], ["O", 0.6954, 0.2136, 0.7699], ["O", 0.6626, 0.97, 0.2747], ["O", 0.1197, 0.7983, 0.2675], ["Sc", 0.5933, 0.7201, 0.3821], ["O", 0.9588, 0.7092, 0.8285], ["Mg", 0.2924, 0.0475, 0.7916], ["O", 0.3011, 0.6306, 0.2935], ["O", 0.789, 0.3149, 0.4927], ["O", 0.3951, 0.1965, 0.7392], ["O", 0.9522, 0.81, 0.348], ["O", 0.4982, 0.6519, 0.8198], ["O", 0.6197, 0.0348, 0.697], ["Sc", 0.7766, 0.2394, 0.5614], ["Sc", 0.7844, 0.6154, 0.722], ["O", 0.1029, 0.2608, 0.6058], ["Mg", 0.5687, 0.6569, 0.6462], ["O", 0.6845, 0.9828, 0.8112], ["Mg", 0.5053, 0.0232, 0.5137], ["O", 0.2197, 0.4852, 0.7331], ["O", 0.9924, 0.0672, 0.8965], ["Mg", 0.034, 0.9032, 0.6026], ["O", 0.8553, 0.1393, 0.5802], ["Sc", 0.0698, 0.7753, 0.3886], ["Mg", 0.5966, 0.0911, 0.2832], ["Mg", 0.2839, 0.4031, 0.6854], ["O", 0.198, 0.3173, 0.8303], ["Sc", 0.2755, 0.6469, 0.3859], ["O", 0.4674, 0.0854, 0.4473], ["O", 0.6373, 0.1029, 0.3624], ["O", 0.8665, 0.9612, 0.5049], ["O", 0.4223, 0.4389, 0.2869], ["Mg", 0.4196, 0.4336, 0.3718], ["O", 0.4162, 0.9472, 0.2901], ["O", 0.8519, 0.1501, 0.4204], ["Mg", 0.9963, 0.5802, 0.8003], ["O", 0.7702, 0.7122, 0.2527], ["O", 0.1488, 0.5641, 0.6299], ["Sc", 0.2562, 0.957, 0.2957], ["O", 0.6031, 0.4204, 0.8412], ["Sc", 0.7398, 0.5114, 0.396], ["Sc", 0.5205, 0.222, 0.6128], ["Sc", 0.7538, 0.5905, 0.6009], ["Sc", 0.773, 0.8966, 0.2792], ["Mg", 0.2695, 0.7415, 0.5031], ["Mg", 0.141, 0.1381, 0.8524], ["O", 0.6172, 0.2906, 0.6798], ["O", 0.1163, 0.6811, 0.7435], ["Mg", 0.3068, 0.2785, 0.7772], ["Mg", 0.9328, 0.7298, 0.2794], ["O", 0.227, 0.9607, 0.3737], ["O", 0.381, 0.7467, 0.725], ["O", 0.2312, 0.1171, 0.2891], ["O", 0.5614, 0.2505, 0.27], ["Sc", 0.781, 0.1159, 0.7475], ["Mg", 0.0365, 0.972, 0.4811], ["O", 0.9129, 0.8063, 0.7166], ["O", 0.8598, 0.5757, 0.5453], ["O", 0.2314, 0.3108, 0.3933], ["Sc", 0.8138, 0.1372, 0.3383], ["O", 0.1144, 0.0309, 0.659], ["O", 0.301, 0.7978, 0.4295], ["Mg", 0.6002, 0.5844, 0.2843], ["O", 0.6113, 0.3979, 0.5745], ["O", 0.7899, 0.2319, 0.2737], ["Mg", 0.9887, 0.6651, 0.493], ["Mg", 0.2758, 0.9723, 0.4601], ["O", 0.9752, 0.3246, 0.3467], ["O", 0.88, 0.3623, 0.6186], ["Mg", 0.1415, 0.4781, 0.5], ["Mg", 0.5045, 0.3646, 0.7012], ["Mg", 0.7819, 0.5727, 0.8389], ["O", 0.4246, 0.9964, 0.7895], ["O", 0.8148, 0.4862, 0.7623], ["Mg", 0.7106, 0.3318, 0.8249], ["Sc", 0.9944, 0.144, 0.5398], ["O", 0.5992, 0.1932, 0.8735], ["O", 0.3873, 0.0519, 0.6392], ["O", 0.7774, 0.3747, 0.3759], ["Mg", 0.072, 0.7897, 0.6999], ["Mg", 0.5306, 0.126, 0.7277], ["Sc", 0.4682, 0.602, 0.4892], ["Mg", 0.2778, 0.4607, 0.2712], ["Mg", 0.7309, 0.2251, 0.4251], ["O", 0.6003, 0.9762, 0.4657], ["O", 0.1218, 0.3056, 0.2524], ["O", 0.2217, 0.9276, 0.73], ["Mg", 0.5425, 0.5215, 0.8065], ["O", 0.6375, 0.5481, 0.6696], ["O", 0.8876, 0.0601, 0.6885], ["Mg", 0.1946, 0.1718, 0.6102], ["O", 0.9294, 0.9672, 0.23], ["Sc", 0.9451, 0.8454, 0.7993], ["O", 0.4175, 0.5775, 0.411], ["Mg", 0.8512, 0.0362, 0.8474], ["Mg", 0.9764, 0.4819, 0.3851], ["O", 0.2873, 0.1478, 0.4592], ["O", 0.3888, 0.4163, 0.5112], ["Sc", 0.4785, 0.809, 0.2904], ["Mg", 0.7246, 0.8071, 0.548], ["O", 0.3161, 0.1792, 0.8452], ["Sc", 0.4663, 0.4386, 0.5808], ["O", 0.8468, 0.7951, 0.6034], ["O", 0.3777, 0.281, 0.6307], ["O", 0.6397, 0.785, 0.7134], ["O", 0.6242, 0.5701, 0.3616], ["O", 0.0255, 0.5048, 0.2475], ["O", 0.8551, 0.4662, 0.864], ["H", 0.5707, 0.2589, 0.2317], ["H", 0.9104, 0.528, 0.2738], ["H", 0.7762, 0.7263, 0.2147], ["H", 0.0032, 0.5117, 0.2114], ["H", 0.9653, 0.9834, 0.909], ["H", 0.0045, 0.4195, 0.8494], ["H", 0.8669, 0.457, 0.901], ["H", 0.2299, 0.3826, 0.8567]]}, "structure_after_r2scan": {"lattice_angstrom": [[12.271, 0.0, 0.0], [-6.135, 10.627, 0.0], [0.0, 0.0, 25.121]], "sites_fractional": [["Mo", 0.1281, 0.6964, 0.0624], ["Te", 0.7938, 0.3606, 0.9923], ["Te", 0.7921, 0.3621, 0.1347], ["Mo", 0.2946, 0.0273, 0.0632], ["Te", 0.9602, 0.6955, 0.991], ["Te", 0.9605, 0.6947, 0.1343], ["Mo", 0.1263, 0.1953, 0.063], ["Te", 0.7938, 0.8627, 0.9909], ["Te", 0.7891, 0.8602, 0.1325], ["Mo", 0.2957, 0.5296, 0.0609], ["Te", 0.9607, 0.1995, 0.9919], ["Te", 0.9583, 0.1941, 0.1348], ["Mo", 0.4616, 0.8628, 0.0616], ["Te", 0.1259, 0.5285, 0.9907], ["Te", 0.1333, 0.5317, 0.1331], ["Mo", 0.4606, 0.3628, 0.0615], ["Te", 0.1293, 0.0283, 0.9927], ["Te", 0.1273, 0.0281, 0.1346], ["Mo", 0.6244, 0.6929, 0.0602], ["Te", 0.2923, 0.3603, 0.9899], ["Te", 0.2955, 0.3636, 0.1332], ["Mo", 0.7924, 0.0298, 0.0624], ["Te", 0.4601, 0.6961, 0.9886], ["Te", 0.4619, 0.6959, 0.133], ["Mo", 0.627, 0.1939, 0.0624], ["Te", 0.2938, 0.862, 0.9903], ["Te", 0.2954, 0.8612, 0.1345], ["Mo", 0.7931, 0.5286, 0.0627], ["Te", 0.4605, 0.1941, 0.9915], ["Te", 0.4603, 0.1964, 0.1333], ["Mo", 0.9599, 0.8619, 0.0633], ["Te", 0.6281, 0.5277, 0.9892], ["Te", 0.6252, 0.5286, 0.1332], ["Mo", 0.9614, 0.364, 0.0642], ["Te", 0.6276, 0.0298, 0.9894], ["Te", 0.626, 0.0285, 0.1344], ["Sc", 0.8105, 0.8798, 0.6661], ["Mg", 0.2604, 0.2802, 0.4744], ["O", 0.9284, 0.5978, 0.4211], ["O", 0.3297, 0.9054, 0.5288], ["O", 0.3332, 0.6178, 0.5202], ["O", 0.8295, 0.8677, 0.8387], ["Sc", 0.0659, 0.2783, 0.409], ["Mg", 0.4807, 0.2386, 0.4356], ["Mg", 0.7206, 0.418, 0.5103], ["Sc", 0.0857, 0.3292, 0.7695], ["Mg", 0.1581, 0.6503, 0.2803], ["Sc", 0.2967, 0.8879, 0.6069], ["Sc", 0.963, 0.2372, 0.645], ["O", 0.1064, 0.0101, 0.792], ["Mg", 0.281, 0.0791, 0.6876], ["O", 0.9375, 0.0635, 0.3141], ["O", 0.5944, 0.135, 0.572], ["O", 0.6591, 0.8367, 0.6184], ["O", 0.0598, 0.0654, 0.4161], ["Sc", 0.0131, 0.571, 0.601], ["O", 0.7595, 0.8933, 0.3725], ["Sc", 0.0721, 0.115, 0.2587], ["O", 0.0706, 0.4585, 0.8187], ["O", 0.9521, 0.1465, 0.7883], ["Mg", 0.0466, 0.0749, 0.7275], ["Sc", 0.8146, 0.3766, 0.697], ["O", 0.1048, 0.2884, 0.4919], ["O", 0.828, 0.5299, 0.2969], ["O", 0.9269, 0.2978, 0.7165], ["Mg", 0.3924, 0.5912, 0.762], ["O", 0.6278, 0.4059, 0.4475], ["Mg", 0.5882, 0.0554, 0.8314], ["O", 0.3984, 0.8071, 0.6207], ["Sc", 0.2369, 0.1331, 0.3819], ["O", 0.4792, 0.7923, 0.3662], ["O", 0.136, 0.4768, 0.424], ["Mg", 0.9387, 0.9459, 0.3685], ["O", 0.8733, 0.5592, 0.6578], ["O", 0.6124, 0.6193, 0.564], ["O", 0.4279, 0.2625, 0.3656], ["Mg", 0.3159, 0.8332, 0.7575], ["Sc", 0.4938, 0.9504, 0.4029], ["Mg", 0.3248, 0.6268, 0.5997], ["Sc", 0.6658, 0.7929, 0.798], ["Mg", 0.415, 0.2628, 0.2895], ["Mg", 0.4916, 0.2481, 0.8711], ["O", 0.1796, 0.2466, 0.7266], ["O", 0.1, 0.6008, 0.5245], ["O", 0.0894, 0.8373, 0.4665], ["O", 0.104, 0.049, 0.5506], ["O", 0.1053, 0.7818, 0.6184], ["O", 0.4032, 0.5369, 0.6322], ["O", 0.4385, 0.4443, 0.7479], ["O", 0.5949, 0.7261, 0.2945], ["Mg", 0.9838, 0.3251, 0.2691], ["Mg", 0.7443, 0.3368, 0.3023], ["Mg", 0.2098, 0.6112, 0.7022], ["Sc", 0.5401, 0.8611, 0.6749], ["O", 0.1235, 0.64, 0.3555], ["O", 0.6394, 0.7563, 0.4653], ["Sc", 0.7557, 0.9565, 0.4491], ["O", 0.7286, 0.6496, 0.7889], ["O", 0.7017, 0.2073, 0.7743], ["O", 0.6581, 0.9554, 0.2683], ["O", 0.1205, 0.788, 0.2692], ["Sc", 0.5995, 0.7158, 0.3807], ["O", 0.9709, 0.7052, 0.8306], ["Mg", 0.2981, 0.0414, 0.7914], ["O", 0.3034, 0.6201, 0.2909], ["O", 0.7833, 0.3027, 0.4947], ["O", 0.4046, 0.1924, 0.7401], ["O", 0.9605, 0.8073, 0.3491], ["O", 0.5086, 0.6482, 0.8214], ["O", 0.6198, 0.0324, 0.6993], ["Sc", 0.7782, 0.2332, 0.5637], ["Sc", 0.7941, 0.6133, 0.7211], ["O", 0.1104, 0.255, 0.6066], ["Mg", 0.5787, 0.6574, 0.6476], ["O", 0.6952, 0.9816, 0.8123], ["Mg", 0.5115, 0.0184, 0.5151], ["O", 0.2276, 0.4783, 0.7309], ["O", 0.9987, 0.0724, 0.8979], ["Mg", 0.0395, 0.8999, 0.6034], ["O", 0.8633, 0.1382, 0.5798], ["Sc", 0.079, 0.7702, 0.3886], ["Mg", 0.6004, 0.0778, 0.2826], ["Mg", 0.2934, 0.3948, 0.6825], ["O", 0.203, 0.3125, 0.8308], ["Sc", 0.2833, 0.6404, 0.3861], ["O", 0.4759, 0.0801, 0.4474], ["O", 0.6419, 0.0901, 0.3618], ["O", 0.8733, 0.9564, 0.5054], ["O", 0.4312, 0.432, 0.2853], ["Mg", 0.4308, 0.4288, 0.3715], ["O", 0.4175, 0.9355, 0.2882], ["O", 0.8598, 0.1456, 0.4214], ["Mg", 0.0097, 0.5786, 0.7998], ["O", 0.7816, 0.7133, 0.2513], ["O", 0.1568, 0.5642, 0.6297], ["Sc", 0.2604, 0.949, 0.295], ["O", 0.6146, 0.4151, 0.8428], ["Sc", 0.7503, 0.5044, 0.3919], ["Sc", 0.5242, 0.2217, 0.6124], ["Sc", 0.7597, 0.5881, 0.6003], ["Sc", 0.7752, 0.8932, 0.2756], ["Mg", 0.2716, 0.7362, 0.5025], ["Mg", 0.1464, 0.1325, 0.8517], ["O", 0.6228, 0.2859, 0.6804], ["O", 0.1294, 0.6821, 0.7438], ["Mg", 0.3181, 0.2778, 0.7787], ["Mg", 0.9357, 0.7224, 0.282], ["O", 0.236, 0.9551, 0.3732], ["O", 0.3941, 0.7401, 0.7273], ["O", 0.2346, 0.1089, 0.2878], ["O", 0.5657, 0.2386, 0.2695], ["Sc", 0.7862, 0.1117, 0.7469], ["Mg", 0.0422, 0.9663, 0.4808], ["O", 0.9234, 0.8015, 0.7178], ["O", 0.8627, 0.57, 0.5445], ["O", 0.2414, 0.3061, 0.3933], ["Sc", 0.8233, 0.1332, 0.3408], ["O", 0.1106, 0.0254, 0.6616], ["O", 0.3073, 0.7914, 0.429], ["Mg", 0.61, 0.5791, 0.2838], ["O", 0.6116, 0.3927, 0.574], ["O", 0.7951, 0.2214, 0.2745], ["Mg", 0.9918, 0.6582, 0.4923], ["Mg", 0.2835, 0.9685, 0.4608], ["O", 0.9864, 0.3175, 0.3468], ["O", 0.8868, 0.3595, 0.6191], ["Mg", 0.1524, 0.474, 0.5013], ["Mg", 0.5127, 0.364, 0.702], ["Mg", 0.7946, 0.5661, 0.8373], ["O", 0.43, 0.9915, 0.7949], ["O", 0.8256, 0.4855, 0.7621], ["Mg", 0.7205, 0.3248, 0.8294], ["Sc", 0.0026, 0.1402, 0.5404], ["O", 0.6075, 0.1876, 0.8783], ["O", 0.358, 0.0666, 0.6222], ["O", 0.7861, 0.3613, 0.3771], ["Mg", 0.0867, 0.7928, 0.6999], ["Mg", 0.5392, 0.1284, 0.7334], ["Sc", 0.4755, 0.6007, 0.4886], ["Mg", 0.2847, 0.4515, 0.2714], ["Mg", 0.7308, 0.2121, 0.4273], ["O", 0.6079, 0.9733, 0.4664], ["O", 0.1263, 0.2995, 0.2509], ["O", 0.2512, 0.9283, 0.7211], ["Mg", 0.5561, 0.5199, 0.8088], ["O", 0.645, 0.5468, 0.6698], ["O", 0.8896, 0.0596, 0.6871], ["Mg", 0.2027, 0.1642, 0.6104], ["O", 0.9295, 0.9736, 0.2231], ["Sc", 0.9504, 0.8361, 0.8004], ["O", 0.4241, 0.5727, 0.4104], ["Mg", 0.862, 0.0364, 0.8458], ["Mg", 0.9848, 0.4732, 0.3866], ["O", 0.296, 0.1438, 0.4586], ["O", 0.3959, 0.4164, 0.5116], ["Sc", 0.4794, 0.7974, 0.2883], ["Mg", 0.732, 0.8059, 0.5492], ["O", 0.323, 0.1759, 0.8453], ["Sc", 0.4714, 0.4414, 0.5821], ["O", 0.8529, 0.7911, 0.6041], ["O", 0.3816, 0.296, 0.6369], ["O", 0.6561, 0.7886, 0.7154], ["O", 0.6314, 0.5661, 0.3611], ["O", 0.0105, 0.4948, 0.2532], ["O", 0.8698, 0.4621, 0.8635], ["H", 0.5769, 0.2488, 0.2313], ["H", 0.901, 0.5214, 0.2864], ["H", 0.7916, 0.7271, 0.2134], ["H", 0.9794, 0.5006, 0.2187], ["H", 0.9659, 0.9839, 0.905], ["H", 0.0194, 0.4206, 0.8498], ["H", 0.8872, 0.4623, 0.9007], ["H", 0.2328, 0.3752, 0.8584]]}, "definitions": "The barrier for holes is the channel's valence edge less the insulator's, and that for electrons is the insulator's conduction edge less the channel's. By our own rule, the glass's valence edge passes over one filled level for every 20 anions, which in oxides usually puts it 0.2 to 0.7 eV under the highest, and with nitrogen can put it further. Its conduction edge passes over up to as many empty levels that are spread over fewer than ten atoms.", "run_times": ["r²SCAN and HSE06 on the channel in our DFT code, 2 runs (3 to 12 atoms): 17 to 235 s each on 16 vCPUs (AMD EPYC, Intel Xeon).", "melt, quench and vibrations of the glass with PET-MAD, 6 runs (121 atoms): 1,260 to 1,463 s each on 4 vCPUs (Intel Xeon).", "r²SCAN relaxation of the glass in our DFT code, 6 runs (121 atoms): 121 to 938 s each on 16 vCPUs (AMD EPYC).", "levels of the glass in our DFT code, once with HSE06 and twice with dielectric-dependent PBE0, 6 runs (121 atoms): 305 to 726 s each on 16 vCPUs (AMD EPYC, Intel Xeon).", "melt and quench of the film with PET-MAD, 16 runs (177 atoms): 2,925 to 3,679 s each on 4 vCPUs (AMD EPYC).", "relaxation of the sheet on the film with PET-MAD and D3, 16 runs (213 atoms): 441 to 1,087 s each on 4 vCPUs (AMD EPYC, Intel Xeon).", "r²SCAN+rVV10 relaxation of the stack in our DFT code, 16 runs (213 atoms): 95 to 365 s each on 16 vCPUs (AMD EPYC, Intel Xeon)."]}